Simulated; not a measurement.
{"formula": "TlMnPaSe4", "space_group": "P2_1/m", "property": "orbital make-up of the electronic states", "method": {"name": "r²SCAN+rVV10, with Löwdin's projections of the states", "program": "our DFT code", "known_error": "In our tests on 61 crystals, our DFT code and VASP agreed within 0.05 eV on a centre and 1 point on a share nine times in ten, but another choice of orbitals often changes a share by 10 to 60% of itself, and typically moves a centre by 0.1 eV, or by 0.3 for an early metal's d and 0.7 for a metal's p."}, "notes": ["Our DFT code projects the states on free atoms' orbitals, made orthogonal by Löwdin's method, and our own script averages over energy, so counts and shares are approximate.", "A shell's centre is the mean energy of the middle 80% of its filled states, over all its element's atoms, and its marks are the means around their 10% and 90% points. Its count includes its share of the bonds, so a formally empty shell has one too.", "Energies are from the valence-band top, and states are counted down to −12 eV, or −17 for Tl 6s, Tl 6p, Pa 6d and Se 4p. A shell may have gaps between its marks, so its centre is a mean and needn't be a level. Weight in a distant band can pull a mark far out, and the centre too.", "In reality the 5f states of Pa are much changed by spin–orbit coupling and by correlation, which are left out, so their figures are only a rough guide.", "The shares of the highest filled and the lowest empty state are means over any states that are degenerate with them. Those within 0.3 eV can differ, since a flatter band nearby can outweigh that state.", "The rest of the states lies in shells that aren't named, such as most elements' outer s, or in no orbital, as between the atoms. Most metals' empty p shells aren't projected on, so their neighbours' counts and shares take in part of that weight.", "The d shell of Pa is wide enough to take in part of the neighbours' states, so its weight in the filled states can be too high.", "These states are calculated without spin–orbit coupling, which would split Se 4p and Tl 6p.", "The remaining notes are on the crystal's structure and ground state.", "Few compounds of Pa have been made, so a missing competing phase is likelier than usual.", "Without a U, the gap in r²SCAN+rVV10 of a compound with moments on an open d shell can be several times too narrow.", "With spin–orbit coupling a gap in r²SCAN+rVV10 is usually too narrow, so it needn't be nearer the real one than the gap without.", "r²SCAN+rVV10 can choose the wrong magnetic order, or give one to a crystal that really has none."], "caution": "The crystal's structure or ground state is in some doubt; see the notes after the results.", "values": {"filled_shells": {"Tl 6s": {"electrons_per_atom": 1.9, "centre_eV": -4.93, "lower_mark_eV": -6.1, "upper_mark_eV": -1.9}, "Tl 6p": {"electrons_per_atom": 0.9, "centre_eV": null, "lower_mark_eV": null, "upper_mark_eV": -1.5}, "Mn 3d": {"electrons_per_atom": 5.3, "centre_eV": -3.14, "lower_mark_eV": -4.3, "upper_mark_eV": -1.2}, "Pa 6d": {"electrons_per_atom": 2.7, "centre_eV": null, "lower_mark_eV": null, "upper_mark_eV": -1.8}, "Pa 5f": {"electrons_per_atom": 1.7, "centre_eV": -1.7, "lower_mark_eV": -3.4, "upper_mark_eV": -0.5}, "Se 4p": {"electrons_per_atom": 4.5, "centre_eV": -2.76, "lower_mark_eV": -4.8, "upper_mark_eV": -1.1}}, "shares_within_0.3_eV_of_the_valence_band_top_percent": {"Se 4p": 52, "Pa 5f": 27, "Mn 3d": 14, "Pa 6d": 3, "Tl 6p": 1, "the rest": 3}, "shares_within_0.3_eV_of_the_conduction_band_bottom_percent": {"Pa 5f": 90, "Se 4p": 3, "Mn 3d": 3, "Pa 6d": 2, "Tl 6p": 1, "the rest": 2}, "shares_of_the_highest_filled_state_percent": {"Se 4p": 61, "Pa 5f": 21, "Mn 3d": 11, "Pa 6d": 5, "the rest": 2}, "shares_of_the_lowest_empty_state_percent": {"Pa 5f": 92, "Mn 3d": 2, "Se 4p": 2, "Tl 6p": 2, "Pa 6d": 1, "the rest": 2}}, "structure": {"cell": {"a": 6.734, "b": 6.675, "c": 8.983, "beta": 110.42}, "sites": [["Tl", "2e", 0.253, 0.25, 0.4461], ["Mn", "2e", 0.7247, 0.25, 0.8167], ["Pa", "2e", 0.2677, 0.25, 0.9431], ["Se", "2e", 0.9404, 0.25, 0.6489], ["Se", "2e", 0.9657, 0.25, 0.0927], ["Se", "4f", 0.4635, 0.5162, 0.7914]], "relaxed_in": "r²SCAN+rVV10", "starting_structure": "a calculated one from the Alexandria database"}, "ground_state": {"method": "r²SCAN+rVV10", "program": "our DFT code", "energy_above_hull_meV_per_atom": 60, "magnetic_order": "antiferromagnetic"}, "notes_on_the_results": {"notes": ["Part of Tl 6p lies far down, among the s bands, which pull its lower mark down to −12.9 eV, and can pull its centre too, which comes out at −4.74 eV, so neither is given as a value.", "Part of Pa 6d lies far down, among the s bands, which pull its lower mark down to −12.9 eV, and can pull its centre too, which comes out at −4.61 eV, so neither is given as a value.", "The remaining notes are on the crystal's structure and ground state.", "The ground state's band edges weren't searched for again with spin–orbit coupling, so its gap with that may be too wide."]}, "run_times": {"this_property": ["Our DFT code, r²SCAN+rVV10 single point with density of states (28 atoms, 75 k-points, 324-point k-mesh for the density of states, spin-polarised): 5.2 min on 16 vCPUs (Intel Xeon)."]}}